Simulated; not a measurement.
{"material": "amorphous Al₇₆Y₂₄ oxide", "family": "amorphous high-κ oxides", "design": {"base": "Al", "second": "Y", "second_percent": 24, "third": null, "third_percent": 0, "fourth": null, "fourth_percent": 0, "nitrogen": 0}, "nominal_atomic_percent": {"Al": 30.4, "O": 60.0, "Y": 9.6}, "method": "One cell of this glass, which learned potentials quenched from the melt and DFT then relaxed. One cell's values scatter about the glass's. Springs kept the hot anions from pairing. So fast a quench leaves more disorder than a real glass has, and the composition may really crystallise or unmix. VASP then calculated the cells in r²SCAN+rVV10 at one k-point, without spin. A cell counts as relaxed if no force is over 0.15 eV/Å. A learned potential proposes how the ions follow a strain or a field, and directions in which it slides are pinned. That can leave one cell's modulus a fifth too high. The moduli are Voigt's averages, an upper bound. Neighbours are counted within 1.32 times the cation's usual distance to its three nearest anions, and their means are over the cations. The mean bond length averages each kind of bond's median. The formation energy is from the elements' crystals and molecules, whose runs had their own cutoff and k-meshes, with no correction. The electrons' responses are plain r²SCAN's. The spectrum is of independent electrons on a finer mesh, with the empty bands raised by HSE06's shift. Tauc's line is fitted where α is 30,000 to 200,000 per cm, and no gap is given where it ends well below the cells' lowest transitions. The index is at 633 nm, from ε∞ in a finite field, with that spectrum's dispersion.", "check_against_measurements": {"summary": "Against measurements on dense films and bulk glasses of oxides and oxynitrides, this method's mean error, and its root-mean-square error in a change, were: density 1% low and 5% (45 cases); Young's modulus 18% low and 21% (29 cases); index 1% high and 3% (34 cases); dielectric constant κ 3% low and 37% (76 cases); Tauc gap 13% low and 23% (31 cases, and 1 with no value). Over amorphous materials of all sorts, they were 1% high and 2% for 50 bond lengths, and 1% high and 13% for 53 coordination numbers. No formation energy or thermal conductivity was compared.", "properties": {"density": {"bar": "met", "least_change_taken_as_resolved": "12%"}, "Young's modulus": {"bar": "missed, with an error in a change of 21% (23% among films), against a bar of 11% and 64% for predicting no change", "least_change_taken_as_resolved": "26%"}, "refractive index": {"bar": "missed, with an error in a change of 4.1% among films, against a bar of 3.5% and 19% for predicting no change", "least_change_taken_as_resolved": "7%"}, "dielectric constant κ": {"bar": "missed, with an error in a change of 37% (45% among films), against a bar of 15% and 90% for predicting no change", "least_change_taken_as_resolved": "57%"}, "Tauc gap": {"bar": "missed, with an error in a change of 23%, against a bar of 9% and 39% for predicting no change", "least_change_taken_as_resolved": "26%"}, "mean bond length": {"bar": "missed, with an error in a change of 2.7% among films, against a bar of 2% and 22% for predicting no change", "least_change_taken_as_resolved": "4%"}, "mean coordination number": {"bar": "missed, with an error in a change of 13% (15% among films), against a bar of 10% and 69% for predicting no change", "least_change_taken_as_resolved": "17%"}}}, "atoms_in_the_cell": {"Al": 30, "O": 60, "Y": 10}, "density_g_per_cm3": 3.897, "youngs_modulus_gpa": 155.967, "mean_coordination": 5.05, "mean_bond_length_angstrom": 1.977, "formation_energy_ev_per_atom": -3.416, "bulk_modulus_gpa": 120.815, "shear_modulus_gpa": 60.695, "failures": [], "structure_from_the_learned_potential": {"cubic_cell_side_angstrom": 10.443, "positions_angstrom": {"Al": [[7.778, 4.681, 5.716], [3.813, 9.553, 5.603], [9.506, 9.69, 10.378], [1.874, 4.867, 6.249], [3.997, 0.812, 7.885], [5.62, 7.059, 4.56], [6.434, 2.547, 4.06], [4.422, 7.454, 7.631], [2.64, 3.278, 8.678], [10.058, 1.92, 8.811], [8.462, 4.897, 8.425], [4.99, 3.532, 1.404], [10.037, 6.932, 6.344], [7.453, 4.964, 2.653], [5.739, 5.779, 9.583], [7.932, 1.087, 1.927], [2.068, 4.574, 1.353], [8.217, 7.762, 8.455], [10.302, 7.208, 3.379], [4.666, 6.409, 1.973], [8.333, 1.425, 6.153], [9.202, 3.02, 0.709], [0.856, 2.495, 6.374], [2.59, 6.851, 4.634], [9.662, 5.655, 0.765], [1.483, 8.015, 1.158], [6.338, 9.912, 7.692], [5.18, 0.418, 2.548], [2.629, 9.356, 3.107], [8.039, 8.867, 5.293]], "O": [[5.046, 10.404, 6.58], [6.239, 5.548, 5.309], [9.243, 2.124, 2.563], [5.621, 8.412, 8.479], [9.741, 1.93, 6.994], [4.718, 5.812, 8.148], [2.567, 3.114, 6.076], [8.859, 5.691, 6.791], [6.701, 1.024, 3.189], [9.789, 5.761, 9.471], [8.169, 8.607, 10.005], [1.172, 6.096, 3.692], [7.611, 8.689, 7.0], [4.093, 7.105, 3.486], [0.634, 8.804, 10.311], [2.014, 3.275, 2.656], [0.203, 4.314, 1.339], [8.929, 3.306, 9.227], [7.759, 2.835, 5.179], [7.322, 0.956, 7.464], [0.049, 1.837, 0.201], [2.674, 0.156, 6.662], [7.652, 1.924, 0.478], [6.357, 6.337, 2.593], [7.075, 4.02, 7.437], [9.507, 7.82, 4.878], [2.92, 8.082, 8.448], [8.255, 4.604, 1.131], [2.394, 8.664, 4.739], [5.435, 0.43, 9.046], [8.567, 5.003, 4.017], [0.725, 1.767, 4.732], [1.886, 0.48, 2.707], [0.332, 4.14, 5.799], [2.155, 4.804, 8.017], [0.785, 8.59, 2.709], [4.099, 10.279, 3.85], [5.216, 7.007, 0.385], [1.316, 2.186, 8.204], [5.765, 9.682, 1.437], [7.366, 6.237, 9.007], [2.889, 0.324, 9.429], [4.214, 2.595, 8.135], [1.301, 6.619, 6.339], [2.596, 3.503, 10.415], [4.382, 1.847, 1.783], [9.818, 0.154, 8.92], [9.303, 6.949, 1.935], [5.676, 4.126, 10.308], [3.048, 8.742, 1.482], [6.286, 3.638, 2.679], [4.577, 7.875, 5.913], [1.66, 6.325, 0.692], [8.674, 0.049, 5.049], [9.997, 7.892, 7.835], [4.949, 2.632, 4.884], [6.84, 8.33, 4.155], [8.856, 10.02, 1.663], [3.322, 5.462, 5.422], [3.863, 4.881, 1.78]], "Y": [[4.442, 9.176, 10.156], [10.288, 0.247, 3.482], [2.127, 1.534, 0.785], [7.3, 8.166, 1.642], [6.59, 2.387, 9.026], [2.96, 2.043, 4.17], [1.283, 6.568, 8.845], [1.304, 9.782, 8.186], [0.017, 3.765, 3.653], [4.783, 4.192, 6.466]]}}, "structure_relaxed_by_dft": {"cubic_cell_side_angstrom": 10.425, "positions_angstrom": {"Al": [[7.77, 4.69, 5.704], [3.803, 9.538, 5.592], [9.49, 9.664, 10.362], [1.872, 4.856, 6.244], [3.979, 0.813, 7.871], [5.605, 7.05, 4.536], [6.434, 2.544, 4.054], [4.424, 7.439, 7.607], [2.645, 3.284, 8.674], [10.043, 1.916, 8.806], [8.453, 4.886, 8.408], [4.978, 3.521, 1.413], [10.025, 6.93, 6.326], [7.438, 4.968, 2.649], [5.725, 5.758, 9.571], [7.917, 1.072, 1.924], [2.064, 4.559, 1.356], [8.195, 7.739, 8.433], [10.267, 7.185, 3.37], [4.637, 6.406, 1.967], [8.324, 1.429, 6.14], [9.19, 3.013, 0.724], [0.86, 2.481, 6.374], [2.564, 6.84, 4.641], [9.641, 5.643, 0.752], [1.48, 7.991, 1.157], [6.331, 9.896, 7.684], [5.176, 0.407, 2.556], [2.625, 9.323, 3.106], [8.018, 8.857, 5.274]], "O": [[5.027, 10.377, 6.579], [6.227, 5.547, 5.296], [9.221, 2.125, 2.555], [5.626, 8.39, 8.461], [9.733, 1.904, 6.991], [4.719, 5.801, 8.128], [2.561, 3.116, 6.068], [8.835, 5.708, 6.782], [6.695, 1.019, 3.192], [9.779, 5.756, 9.442], [8.151, 8.59, 9.98], [1.159, 6.079, 3.681], [7.598, 8.673, 6.981], [4.065, 7.106, 3.477], [0.634, 8.777, 10.29], [2.002, 3.266, 2.661], [0.2, 4.304, 1.326], [8.924, 3.303, 9.217], [7.771, 2.843, 5.157], [7.303, 0.956, 7.439], [0.051, 1.828, 0.207], [2.657, 0.183, 6.626], [7.64, 1.908, 0.473], [6.327, 6.329, 2.597], [7.078, 4.009, 7.416], [9.487, 7.817, 4.866], [2.922, 8.076, 8.407], [8.236, 4.599, 1.128], [2.375, 8.654, 4.744], [5.426, 0.431, 9.034], [8.559, 5.029, 4.008], [0.72, 1.76, 4.727], [1.889, 0.47, 2.705], [0.319, 4.133, 5.815], [2.157, 4.808, 8.011], [0.785, 8.564, 2.706], [4.097, 10.246, 3.848], [5.2, 6.99, 0.381], [1.315, 2.202, 8.202], [5.761, 9.671, 1.426], [7.353, 6.214, 9.003], [2.88, 0.319, 9.395], [4.207, 2.596, 8.118], [1.306, 6.613, 6.311], [2.605, 3.486, 10.411], [4.376, 1.838, 1.794], [9.797, 0.152, 8.907], [9.28, 6.941, 1.917], [5.654, 4.11, 10.294], [3.046, 8.722, 1.475], [6.278, 3.637, 2.68], [4.575, 7.864, 5.893], [1.668, 6.305, 0.69], [8.664, 0.054, 5.041], [9.988, 7.895, 7.816], [4.949, 2.613, 4.88], [6.82, 8.326, 4.134], [8.847, 9.991, 1.662], [3.322, 5.453, 5.411], [3.854, 4.869, 1.792]], "Y": [[4.434, 9.162, 10.13], [10.273, 0.237, 3.481], [2.122, 1.514, 0.785], [7.279, 8.145, 1.624], [6.578, 2.38, 9.012], [2.952, 2.028, 4.17], [1.292, 6.573, 8.832], [1.284, 9.768, 8.14], [0.017, 3.759, 3.661], [4.781, 4.183, 6.454]]}}, "run_times": ["melt and quench on the learned potential PET-MAD-S 1.6 (with VASP's single points, to correct its pressure), 4 runs (100 atoms): 3,113 to 6,438 s each on 4 vCPUs (AMD EPYC, Intel Xeon).", "r²SCAN+rVV10 relaxation in VASP, 6 runs (100 atoms): 232 to 473 s each on 16 vCPUs (AMD EPYC, Intel Xeon).", "r²SCAN response to a field in VASP, 4 runs (100 atoms): 697 to 1,912 s each on 16 vCPUs (AMD EPYC, Intel Xeon).", "r²SCAN+rVV10 force constants in VASP, 4 runs (100 atoms): 442 to 600 s each on 16 vCPUs (AMD EPYC, Intel Xeon).", "r²SCAN+rVV10 elastic constants in VASP, 6 runs (100 atoms): 632 to 1,257 s each on 16 vCPUs (AMD EPYC, Intel Xeon).", "HSE06 levels in VASP, 4 runs (100 atoms): 106 to 392 s each on 16 vCPUs (AMD EPYC, Intel Xeon).", "r²SCAN optical spectrum in VASP, 4 runs (100 atoms): 426 to 762 s each on 16 vCPUs (AMD EPYC).", "melt and quench on the learned potential PET-MAD-S 1.6, 2 runs (100 atoms): 3,110 to 4,288 s each on 4 vCPUs (AMD EPYC, Intel Xeon)."]}